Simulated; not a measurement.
{"formula": "Bi2O(SeO4)2", "space_group": "P-1", "property": "electric field gradients and quadrupole couplings", "method": {"name": "r²SCAN", "program": "dft", "known_error": "In our tests on 74 crystals, 83 quadrupole couplings of various elements lay typically 10% from the measured ones, and within 25% four times in five, though small ones can be far off."}, "notes": ["The gradients are for atoms at rest. Vzz is the tensor's principal value of largest size. A coupling is the size of eQVzz/h, for the isotope's tabulated quadrupole moment Q (Stone, IAEA, INDC(NDS)-0833, 2021, and for Bi arXiv:2503.19488). A site's number counts its element's sites in the structure's order. The gradients are calculated with harder PAW data than usual, which can change the gradients at elements other than Bi by about a tenth.", "Spin–orbit coupling is left out, which can move the gradients at and beside Bi. In our tests it moved some heavy elements' by next to nothing, and Bi's in Bi₂Se₃ by over half.", "The remaining notes are on the crystal's structure and ground state.", "With spin–orbit coupling a gap in r²SCAN is usually too narrow, so it needn't be nearer the real one than the gap without."], "caution": "Some of these results are doubtful; see the notes after them.", "values": {"sites": {"Bi1": {"Vzz_1e21_V_per_m2": -14.4, "asymmetry": 0.76, "Vzz_axis": "towards a neighbouring O", "isotope": "209Bi", "quadrupole_coupling_size_MHz": 147, "highest_NQR_line_MHz": 23.4}, "Bi2": {"Vzz_1e21_V_per_m2": -46.9, "asymmetry": 0.74, "Vzz_axis": "towards a neighbouring O", "isotope": "209Bi", "quadrupole_coupling_size_MHz": 478, "highest_NQR_line_MHz": 76.0}, "Bi3": {"Vzz_1e21_V_per_m2": -56.0, "asymmetry": 0.32, "Vzz_axis": "at 22° to its shortest bond (to O)", "isotope": "209Bi", "quadrupole_coupling_size_MHz": 571, "highest_NQR_line_MHz": 94.4}, "Bi4": {"Vzz_1e21_V_per_m2": -64.9, "asymmetry": 0.33, "Vzz_axis": "at 34° to its shortest bond (to O)", "isotope": "209Bi", "quadrupole_coupling_size_MHz": 662, "highest_NQR_line_MHz": 109}, "Bi5": {"Vzz_1e21_V_per_m2": -75.0, "asymmetry": 0.13, "Vzz_axis": "towards a neighbouring O", "isotope": "209Bi", "quadrupole_coupling_size_MHz": 765, "highest_NQR_line_MHz": 127}, "Bi6": {"Vzz_1e21_V_per_m2": -66.4, "asymmetry": 0.04, "Vzz_axis": "towards a neighbouring O", "isotope": "209Bi", "quadrupole_coupling_size_MHz": 678, "highest_NQR_line_MHz": 113}, "Se1": {"Vzz_1e21_V_per_m2": -5.94, "asymmetry": 0.5}, "Se2": {"Vzz_1e21_V_per_m2": 5.98, "asymmetry": 0.41}, "Se3": {"Vzz_1e21_V_per_m2": 3.36, "asymmetry": 0.99}, "Se4": {"Vzz_1e21_V_per_m2": -3.76, "asymmetry": 0.95}, "Se5": {"Vzz_1e21_V_per_m2": -5.59, "asymmetry": 0.97}, "Se6": {"Vzz_1e21_V_per_m2": 3.52, "asymmetry": 0.98}, "O1": {"Vzz_1e21_V_per_m2": 18.1, "asymmetry": 0.12, "isotope": "17O", "quadrupole_coupling_size_MHz": 11.2, "highest_NQR_line_MHz": 3.35}, "O2": {"Vzz_1e21_V_per_m2": 17.5, "asymmetry": 0.14, "isotope": "17O", "quadrupole_coupling_size_MHz": 10.9, "highest_NQR_line_MHz": 3.24}, "O3": {"Vzz_1e21_V_per_m2": 17.2, "asymmetry": 0.2, "isotope": "17O", "quadrupole_coupling_size_MHz": 10.6, "highest_NQR_line_MHz": 3.17}, "O4": {"Vzz_1e21_V_per_m2": 17.4, "asymmetry": 0.25, "isotope": "17O", "quadrupole_coupling_size_MHz": 10.8, "highest_NQR_line_MHz": 3.2}, "O5": {"Vzz_1e21_V_per_m2": 17.2, "asymmetry": 0.19, "isotope": "17O", "quadrupole_coupling_size_MHz": 10.6, "highest_NQR_line_MHz": 3.16}, "O6": {"Vzz_1e21_V_per_m2": 17.5, "asymmetry": 0.13, "isotope": "17O", "quadrupole_coupling_size_MHz": 10.8, "highest_NQR_line_MHz": 3.24}, "O7": {"Vzz_1e21_V_per_m2": 17.8, "asymmetry": 0.23, "isotope": "17O", "quadrupole_coupling_size_MHz": 11.0, "highest_NQR_line_MHz": 3.28}, "O8": {"Vzz_1e21_V_per_m2": 17.8, "asymmetry": 0.04, "isotope": "17O", "quadrupole_coupling_size_MHz": 11.0, "highest_NQR_line_MHz": 3.3}, "O9": {"Vzz_1e21_V_per_m2": 16.4, "asymmetry": 0.27, "isotope": "17O", "quadrupole_coupling_size_MHz": 10.2, "highest_NQR_line_MHz": 3.0}, "O10": {"Vzz_1e21_V_per_m2": 17.9, "asymmetry": 0.09, "isotope": "17O", "quadrupole_coupling_size_MHz": 11.1, "highest_NQR_line_MHz": 3.32}, "O11": {"Vzz_1e21_V_per_m2": -8.38, "asymmetry": 0.22, "isotope": "17O", "quadrupole_coupling_size_MHz": 5.19, "highest_NQR_line_MHz": 1.54}, "O12": {"Vzz_1e21_V_per_m2": 16.9, "asymmetry": 0.08, "isotope": "17O", "quadrupole_coupling_size_MHz": 10.5, "highest_NQR_line_MHz": 3.14}, "O13": {"Vzz_1e21_V_per_m2": 16.0, "asymmetry": 0.36, "isotope": "17O", "quadrupole_coupling_size_MHz": 9.89, "highest_NQR_line_MHz": 2.9}, "O14": {"Vzz_1e21_V_per_m2": -9.08, "asymmetry": 0.54, "isotope": "17O", "quadrupole_coupling_size_MHz": 5.62, "highest_NQR_line_MHz": 1.6}, "O15": {"Vzz_1e21_V_per_m2": -8.87, "asymmetry": 0.48, "isotope": "17O", "quadrupole_coupling_size_MHz": 5.49, "highest_NQR_line_MHz": 1.58}, "O16": {"Vzz_1e21_V_per_m2": 16.0, "asymmetry": 0.39, "isotope": "17O", "quadrupole_coupling_size_MHz": 9.89, "highest_NQR_line_MHz": 2.89}, "O17": {"Vzz_1e21_V_per_m2": 16.3, "asymmetry": 0.2, "isotope": "17O", "quadrupole_coupling_size_MHz": 10.1, "highest_NQR_line_MHz": 3.0}, "O18": {"Vzz_1e21_V_per_m2": 16.3, "asymmetry": 0.32, "isotope": "17O", "quadrupole_coupling_size_MHz": 10.1, "highest_NQR_line_MHz": 2.97}, "O19": {"Vzz_1e21_V_per_m2": 17.8, "asymmetry": 0.17, "isotope": "17O", "quadrupole_coupling_size_MHz": 11.0, "highest_NQR_line_MHz": 3.29}, "O20": {"Vzz_1e21_V_per_m2": 16.9, "asymmetry": 0.27, "isotope": "17O", "quadrupole_coupling_size_MHz": 10.4, "highest_NQR_line_MHz": 3.09}, "O21": {"Vzz_1e21_V_per_m2": 17.1, "asymmetry": 0.35, "isotope": "17O", "quadrupole_coupling_size_MHz": 10.6, "highest_NQR_line_MHz": 3.11}, "O22": {"Vzz_1e21_V_per_m2": 17.9, "asymmetry": 0.13, "isotope": "17O", "quadrupole_coupling_size_MHz": 11.1, "highest_NQR_line_MHz": 3.3}, "O23": {"Vzz_1e21_V_per_m2": 17.4, "asymmetry": 0.07, "isotope": "17O", "quadrupole_coupling_size_MHz": 10.8, "highest_NQR_line_MHz": 3.23}, "O24": {"Vzz_1e21_V_per_m2": 18.0, "asymmetry": 0.14, "isotope": "17O", "quadrupole_coupling_size_MHz": 11.1, "highest_NQR_line_MHz": 3.33}, "O25": {"Vzz_1e21_V_per_m2": 17.4, "asymmetry": 0.25, "isotope": "17O", "quadrupole_coupling_size_MHz": 10.7, "highest_NQR_line_MHz": 3.18}, "O26": {"Vzz_1e21_V_per_m2": 17.9, "asymmetry": 0.13, "isotope": "17O", "quadrupole_coupling_size_MHz": 11.1, "highest_NQR_line_MHz": 3.31}, "O27": {"Vzz_1e21_V_per_m2": 17.4, "asymmetry": 0.15, "isotope": "17O", "quadrupole_coupling_size_MHz": 10.8, "highest_NQR_line_MHz": 3.22}}}, "structure": {"cell": {"a": 6.997, "b": 11.549, "c": 14.632, "alpha": 79.22, "beta": 87.87, "gamma": 89.88}, "sites": [["Bi", "2i", 0.1557, 0.0075, 0.365], ["Bi", "2i", 0.1727, 0.4569, 0.8452], ["Bi", "2i", 0.2288, 0.1428, 0.8688], ["Bi", "2i", 0.2423, 0.3713, 0.6267], ["Bi", "2i", 0.3094, 0.2686, 0.0857], ["Bi", "2i", 0.3233, 0.6967, 0.6263], ["Se", "2i", 0.1861, 0.8182, 0.8125], ["Se", "2i", 0.196, 0.3191, 0.3291], ["Se", "2i", 0.259, 0.6621, 0.3993], ["Se", "2i", 0.2629, 0.9465, 0.1146], ["Se", "2i", 0.3185, 0.5771, 0.0795], ["Se", "2i", 0.3374, 0.0902, 0.5831], ["O", "2i", 0.0162, 0.7774, 0.8929], ["O", "2i", 0.0253, 0.3006, 0.4105], ["O", "2i", 0.0871, 0.5857, 0.3651], ["O", "2i", 0.0891, 0.887, 0.0673], ["O", "2i", 0.1007, 0.8711, 0.7082], ["O", "2i", 0.121, 0.3782, 0.2268], ["O", "2i", 0.145, 0.6307, 0.1359], ["O", "2i", 0.1787, 0.9876, 0.2108], ["O", "2i", 0.1769, 0.0206, 0.5299], ["O", "2i", 0.1804, 0.7928, 0.4112], ["O", "2i", 0.194, 0.3088, 0.7719], ["O", "2i", 0.2175, 0.1342, 0.6695], ["O", "2i", 0.23, 0.4634, 0.0362], ["O", "2i", 0.2348, 0.2813, 0.947], ["O", "2i", 0.2495, 0.5234, 0.6905], ["O", "2i", 0.2917, 0.1883, 0.3181], ["O", "2i", 0.3093, 0.701, 0.7914], ["O", "2i", 0.323, 0.5911, 0.5038], ["O", "2i", 0.3308, 0.9101, 0.8462], ["O", "2i", 0.3316, 0.0685, 0.0417], ["O", "2i", 0.379, 0.3924, 0.3588], ["O", "2i", 0.3912, 0.674, 0.988], ["O", "2i", 0.4211, 0.2063, 0.5125], ["O", "2i", 0.4356, 0.8512, 0.1385], ["O", "2i", 0.4436, 0.6715, 0.3259], ["O", "2i", 0.4915, 0.5243, 0.1476], ["O", "2i", 0.4931, 0.0043, 0.3791]], "relaxed_in": "r²SCAN", "starting_structure": "a guess, made by putting other elements into another crystal's structure, and relaxing or resizing it with learned potentials"}, "ground_state": {"method": "r²SCAN", "program": "dft", "energy_above_hull_meV_per_atom": 0, "magnetic_order": "none"}, "notes_on_the_results": {"notes": ["By Löwdin's projections, Bi4's p orbital along the axis of Vzz holds 0.62 electrons, and the two across it 0.46 each on average; Bi5's p orbital along the axis of Vzz holds 0.60 electrons, and the two across it 0.45 each on average; Bi6's p orbital along the axis of Vzz holds 0.59 electrons, and the two across it 0.46 each on average. These counts move charge from anions to cations, so they compare only between sites with like neighbours, and to about 0.03 electron. In our tests an imbalance of under 0.2 electron followed the gradient poorly.", "Where the asymmetry is near 1, Vzz's sign and axis say little.", "The remaining notes are on the crystal's structure and ground state.", "The ground state's band edges weren't searched for again with spin–orbit coupling, so its gap with that may be too wide.", "Without spin–orbit coupling, a wide gap in r²SCAN of an oxide of Bi is typically within about 10% of the measured edge of absorption."]}, "run_times": {"this_property": ["r²SCAN single point with electric field gradients (78 atoms, 40 k-points, 800 eV cutoff): 6.1 min on 16 vCPUs (AMD EPYC).", "r²SCAN single point (78 atoms, 40 k-points): 3.5 min on 16 vCPUs (AMD EPYC).", "Together these used 2.6 vCPU-hours."]}}